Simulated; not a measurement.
{"formula": "Ti5VC6", "space_group": "C2/m", "property": "vacancy", "of": {"defect": "V vacancy", "charge": 0}, "method": {"name": "r²SCAN supercell, relaxed in a fixed cell", "program": "dft", "known_error": "In 25 pure metals the vacancy's energy was 0.3 eV from the measured one on average and up to 1.1 eV off; no alloy or metallic compound was checked, and of magnetic compounds only two oxides, whose O vacancies were 0.3 and 0.9 eV too high."}, "notes": ["It is in a supercell of 96 atoms that repeats every 10.5 Å.", "In the compound the chemical potential of V is at most its element's, and wherever it is lower, the vacancy costs less by as much."], "structure": {"cell": {"a": 5.259, "b": 9.108, "c": 5.26, "beta": 109.47}, "sites": [["Ti", "2a", 0, 0, 0], ["Ti", "4g", 0, 0.333, 0], ["Ti", "4h", 0, 0.1665, 0.5], ["V", "2d", 0, 0.5, 0.5], ["C", "4i", 0.2537, 0, 0.7474], ["C", "8j", 0.2466, 0.3356, 0.7465]], "relaxed_in": "r²SCAN", "starting_structure": "a calculated one from the Alexandria database"}, "values": {"formation_energy_with_its_atom_put_in_its_element_eV": 5.77, "the_same_with_no_atom_moved_eV": 8.62, "may_be_far_lower_in_a_larger_supercell": true, "element_as": "bcc V (space group Im-3m)", "change_of_net_moment_muB": 0.0}, "ground_state": {"method": "r²SCAN", "program": "dft", "energy_above_hull_meV_per_atom": 6, "magnetic_order": "none"}, "notes_on_the_results": {"notes": ["Relaxing moves the nearest atoms: 6 C by 0.18 to 1.37 Å inwards. That counts only the distance from the site, and the whole move is up to 2.24 Å. The distances that shorten by 0.4 Å or more, to under 3.6 Å, are 4 C–C from 2.99 to 1.49 Å, 1 C–C from 4.24 to 1.50 Å, 2 C–Ti from 3.70 to 2.39 Å, 4 C–Ti from 4.77 to 2.80 Å, 4 C–Ti from 3.70 to 3.15 Å, 4 C–Ti from 4.78 to 3.57 Å and 6 more, which may include new bonds.", "A learned potential (PET-OMat) gave DFT its first guess. It also pushed the atoms around this vacancy to look for other minima, and the lowest that it reached in that way led DFT to a higher form. Three further starting structures for DFT had two opposite C inside the vacancy as a dimer, which published calculations find lowest in rock-salt carbides of Ti, Zr, Hf and V, though not of Nb or Ta (Smirnova et al., arXiv:2310.04841). One of those gave the lowest form. In our tests on two such carbides, the dimer fell by 1.6 and 1.9 eV against the symmetric vacancy between supercells of 64 and 216 atoms. So a lone vacancy may cost less than it does here, and dimers in unlike supercells can't be compared closely. Also relaxed: the same site from a starting structure with a dimer, 0.01 eV higher (its largest move is C's 2.25 Å and its shortest new contact is C–C at 1.49 Å); the same site from a starting structure with a dimer, 0.03 eV higher (its largest move is C's 2.25 Å and its shortest new contact is C–C at 1.49 Å); the same site from a pushed guess, 1.22 eV higher (its largest move is C's 1.95 Å and its shortest new contact is C–C at 1.40 Å); the same site from its first guess, 2.19 eV higher. Part of that comparison is only on the relaxation's coarser k-points."]}, "run_times": {"this_property": ["The learned potential PET-OMat, relaxations of a supercell with a vacancy (95 atoms, 1 defect position): 38 s on 16 vCPUs (AMD EPYC).", "r²SCAN relaxation in a fixed cell, 6 runs (3×3×3 k-mesh): from 40 s (95 atoms, 4 steps) to 2.2 min (95 atoms, 6 steps) on 16 vCPUs (AMD EPYC), summing to 6.5 min.", "r²SCAN single point, 15 runs: from 16 s (12 atoms, 1,440 k-points) to 4.8 min (95 atoms, 180 k-points) on 16 vCPUs (AMD EPYC), summing to 25 min.", "r²SCAN single point (12 atoms, 216 k-points): 9 s on 4 vCPUs (AMD EPYC).", "Together these used 8.6 vCPU-hours.", "Its runs, timed or not, include those on the perfect crystal, but not any shared ones behind its element's energy."]}}